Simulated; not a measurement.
{"formula": "Ni7Si", "space_group": "Fm-3m", "property": "magnetic moments under pressure", "method": {"name": "r²SCAN, from cells of slightly less and more volume with the shape and atoms relaxed, at 0 K", "program": "dft", "known_error": "In our tests of r²SCAN on three strongly magnetic metals, the net moment's fall with pressure was within 12% of the measured one in two of them, but three times too small in YFe₂, and in 29 crystals whose d ln m/d ln V was 1 or more, another meta-GGA found no magnetic order in half, and typically differed by a factor of two in the rest."}, "notes": ["The remaining notes are on the crystal's structure and ground state.", "r²SCAN can give a metal moments that are too large, or that the real one lacks, and can choose the wrong order."], "values": {"log_moment_slope_with_log_volume": 1.24, "hydrostatic_bulk_modulus_GPa": 223}, "structure": {"cell": {"a": 6.95}, "sites": [["Ni", "4a", 0, 0, 0], ["Ni", "24d", 0, 0.25, 0.25], ["Si", "4b", 0.5, 0.5, 0.5]], "relaxed_in": "r²SCAN", "starting_structure": "a calculated one from the Alexandria database"}, "ground_state": {"method": "r²SCAN", "program": "dft", "energy_above_hull_meV_per_atom": 20, "magnetic_order": "ferromagnetic"}, "notes_on_the_results": {"notes": ["With 2% less and more volume (steps of 0.02 in ln V), and the shape and atoms relaxed, in the same magnetic order, the pressure changes by +4.68 and −4.24 GPa, which is a bulk modulus of 223 GPa.", "The integral of the spin density's size, which is 0.58 μB per atom, changes by −2.60% when squeezed and by +2.38% when stretched, so d ln m/d ln V is 1.24. The net moment changes by −0.093 and +0.083 μB per formula unit."]}, "run_times": {"this_property": ["r²SCAN relaxation in a fixed cell, 3 runs (8 atoms, 1,024 k-points, spin-polarised, 1 step): 7 to 10 s each on 16 vCPUs (AMD EPYC), summing to 26 s."]}}